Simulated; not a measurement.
{"formula": "CuFeS2", "space_group": "I-42d", "property": "the optical frequencies, with the atoms that move in each", "method": {"name": "lattice dynamics at Γ, starting from the crystal as relaxed in optB88-vdW", "program": "VASP 6.6.1", "run_in": "optB88-vdW", "as_run": ["VASP calculated the vibrations at Γ from displacements in optB88-vdW, for the relaxed crystal, in its magnetic order."], "in_general": "The harmonic frequencies at the zone centre of the primitive cell are calculated in the ground state's own method and magnetic order, for a metal or an insulator. They leave out the longitudinal shift, anharmonicity and the rest of the zone, so they can't show that a crystal is stable. Against 15 or more crystals' measurements, r²SCAN's and HSE06's highest frequency was typically 2 or 3% off, more if soft. Our DFT code gives the force constants, or VASP the forces on displaced atoms, from which our own scripts take them. The scripts impose the crystal's symmetry and the acoustic sum rule, and find the modes.", "caveats": ["The ground state's runs didn't search the filling of the open d or f shell, so a state of lower energy, perhaps with a gap, may have been missed."]}, "notes": ["VASP calculated the vibrations at Γ from displacements in optB88-vdW, for the relaxed crystal, in its magnetic order."], "values": {"lowest_optical_vibration_at_Γ_in_cm⁻¹": 76, "highest_vibration_at_Γ_without_the_longitudinal_shift_in_cm⁻¹": 362}, "structure": {"cell": {"a": 5.267, "c": 10.357}, "sites": [["Cu", "4a", 0, 0, 0], ["Fe", "4b", 0, 0, 0.5], ["S", "8d", 0.2612, 0.25, 0.125]], "relaxed_in": "optB88-vdW", "starting_structure": "a measured one from the Crystallography Open Database"}, "notes_on_the_results": {"notes": ["Optical vibrations at Γ in cm⁻¹, each with the element that has the largest share of its kinetic energy: 76 (×2, 73% Cu), 82 (59% Cu), 84 (45% Cu), 100 (×2, 52% Fe), 178 (×2, 49% Cu), 187 (47% Fe), 255 (75% S), 259 (×2, 76% S), 277 (100% S), 284 (100% S), 307 (×2, 61% S), 323 (100% S), 325 (69% S), 348 (×2, 68% S), 362 (71% S).", "Each element's frequency in cm⁻¹, if one of its atoms moved in every primitive cell, all in step, with the other atoms held, as a root mean square over sites and directions: Cu 136, Fe 216 and S 271. The root mean square of all the frequencies at Γ, with the three acoustic ones as zero, is 230 cm⁻¹."]}, "run_times": {"this_calculation": ["VASP, optB88-vdW forces in one displaced cell for Γ phonons, 7 runs (8 atoms, 600 k-points, spin-polarised): 10 to 18 min each on 16 vCPUs, summing to 1.8 h."]}}